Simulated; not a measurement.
{"formula": "Ge2SiS4", "space_group": "P2_1/c", "property": "point defect", "of": {"defect": "N on S's site", "site": ["S", "4e", 0.1939, 0.6237, 0.7101]}, "method": {"name": "HSE06 supercell at one k-point, with the atoms held where r²SCAN+rVV10 left them after a search in PBEsol, and corrected for its size", "program": "VASP 6.6.1, with our DFT code for the band gap and the permittivities, and pydefect 0.10.1 for the correction", "known_error": "Only two deep acceptors' levels were checked, which were 0.06 and 0.13 eV deeper than measured; it binds localised holes less deeply than our study in r²SCAN, by up to 2 eV in the widest gaps."}, "notes": ["Charges from +1 to −1 were calculated, in a supercell of 56 atoms whose images lie 10.9 Å apart. There, at one mean-value k-point, away from Γ, VASP relaxed twelve defect structures with PBEsol, and then, with r²SCAN+rVV10, the best at each charge that the defect held. A relaxation stops, often at its first step in the second functional, once it is predicted to gain under 4 meV more in the first or 8 meV in the second, and that gain is counted. One that runs out of steps may have up to 50 meV left. The size correction (after Kumagai and Oba) uses a static permittivity of 11.1 to 12.5 by axis. Of three sites it is on the one that is lowest at a charge of −1, by 0.12 and 0.57 eV in PBEsol. Its other charges were started only there, and on another site its levels may differ. Of the four sites that S has, only three were calculated.", "Only the nearest neighbours are listed, so longer bonds may be left out.", "The remaining notes are on the crystal's structure and ground state.", "The gap in r²SCAN+rVV10 is typically 20 to 30% too narrow, by our tests."], "caution": "Some of these results are doubtful; see the notes after them.", "structure": {"cell": {"a": 8.015, "b": 8.38, "c": 10.923, "beta": 117.37}, "sites": [["Ge", "4e", 0.0347, 0.1679, 0.2803], ["Ge", "4e", 0.4754, 0.747, 0.9026], ["Si", "4e", 0.1997, 0.7179, 0.5298], ["S", "4e", 0.0659, 0.1902, 0.6043], ["S", "4e", 0.1939, 0.6237, 0.7101], ["S", "4e", 0.2487, 0.5411, 0.4064], ["S", "4e", 0.4319, 0.6296, 0.0857]], "relaxed_in": "r²SCAN+rVV10", "starting_structure": "a guess, made by putting other elements into another crystal's structure, and relaxing or resizing it with learned potentials"}, "values": {"host_band_gap_eV": 3.04, "stable_charges": [1, 0, -1], "transition_levels": [{"charges": "+1/0", "above_valence_band_eV": 0.66, "below_conduction_band_eV": 2.39}, {"charges": "0/-1", "above_valence_band_eV": 0.76, "below_conduction_band_eV": 2.28}]}, "ground_state": {"method": "r²SCAN+rVV10", "program": "our DFT code", "energy_above_hull_meV_per_atom": 56, "magnetic_order": "none"}, "notes_on_the_results": {"notes": ["VASP then ran HSE06 on four of the defect's structures and on the perfect cell, with the atoms held. Those are the states that were stable in r²SCAN or might become so, and the hybrid hasn't tested any other charge. The valence-band top is the perfect cell's highest level, moved by r²SCAN's step from its k-point to the true top, and the gap of 3.0 eV is HSE06's by our DFT code.", "As the Fermi level rises through the gap, the defect's charge goes from +1 to 0, then −1. (+1/0) lies 0.66 eV above the valence-band top and 2.39 eV below the conduction-band bottom. (0/−1) lies 0.76 eV above the valence-band top and 2.28 eV below the conduction-band bottom.", "Counting from the valence-band top, the study from r²SCAN+rVV10's energies, in the same gap, has (+1/0) unsettled at 0.21 eV; (0/−1) at 0.90 eV. That study's energy at a charge of 0 isn't plain r²SCAN's, whose self-interaction tends to spread a carrier. The trapped hole's energy is taken from its orbital, as calculated in the same structure without that carrier.", "At a charge of −1, it has 1 Si at 1.75 Å and 3 Ge at 2.09 to 2.15 Å, where S had 1 Si at 2.14 Å and 2 Ge at 2.49 to 2.57 Å, and lies 0.3 Å off the site, and one Ge atom has moved 1.1 Å towards the defect's site. At a charge of 0, with one unpaired electron and 82% of the atoms' spin on one Ge and two S, it has 1 Si at 1.76 Å and 3 Ge at 1.97 to 2.21 Å, where S had 1 Si at 2.14 Å and 2 Ge at 2.49 to 2.57 Å, and lies 0.4 Å off the site, and one Ge atom has moved 1.4 Å towards the defect's site. At a charge of +1, it has 1 Si at 1.71 Å and 2 Ge at 1.85 to 2.03 Å, where S had 1 Si at 2.14 Å and 2 Ge at 2.49 to 2.57 Å, and lies 1.1 Å off the site, and one Ge atom has moved 1.0 Å off its site.", "With self-interaction taken out, the study in r²SCAN traps a hole 0.90 eV from the valence-band top, at a charge of 0. Methods can differ by half an eV or more on such a carrier, even on one structure.", "The charge 0 is stable by only 0.05 eV, which is within this method's error, so it may not be stable at all. HSE06 often makes so wide a gap too narrow, by a few tenths of an eV or, in the widest, by over 2 eV, so levels may lie further from one edge or both than is given, and one just inside the true gap may be missed."]}, "run_times": {"this_property": ["Our DFT code, r²SCAN single point (28 atoms, 16 k-points): 12 s on 4 vCPUs (AMD EPYC).", "Our DFT code, r²SCAN single point (28 atoms, 60 k-points): 12 s on 16 vCPUs (AMD EPYC).", "Our DFT code, r²SCAN single point with band energies, 3 runs (28 atoms, 16 k-points): from 14 s (bands at 34 k-points) to 20 s (bands at 50 k-points) on 16 vCPUs (AMD EPYC), summing to 51 s.", "Our DFT code, HSE06 single point with band energies (28 atoms, 20 k-points, bands at 3 k-points): 3.9 min on 32 vCPUs (AMD EPYC).", "Our DFT code, r²SCAN single point with band energies (28 atoms, 30 k-points, bands at 4 k-points): 8 s on 16 vCPUs (AMD EPYC).", "Our DFT code, r²SCAN DFPT Γ-point phonons, permittivity and Born charges with their ground state (28 atoms, 24 k-points, further k-points of its own for the field's response): 1.9 min on 16 vCPUs (AMD EPYC).", "pydefect, finite-size charge corrections, 20 runs: 2 to 3 s each on 4 vCPUs, summing to 42 s.", "Its runs, timed or not, include those on the perfect crystal, and the semilocal search for the defect's structures."]}}